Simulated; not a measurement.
{"formula": "PbCdOCl2", "space_group": "P2_1/c", "property": "infrared spectrum", "method": {"name": "r²SCAN, from the harmonic vibrations at Γ and the Born charges", "program": "dft", "known_error": "In our tests of r²SCAN on 200 measured infrared and Raman lines of 41 crystals, half of the frequencies were within 1.6% and nine in ten within 7%, soft ones worst, but no intensity was compared with a measurement."}, "notes": ["By symmetry, the optical modes are 15Ag + 15Bg, seen in Raman spectra alone; and 14Au + 13Bu, seen in infrared spectra alone.", "Only a few kinds of bond are examined in naming a mode's motion, so it may also stretch others.", "The lines are at their harmonic, transverse frequencies. Stability away from Γ wasn't calculated. Intensities are areas, averaged over directions and for a mole of the formula as it's written. A relative one has the largest as 100, and is null where symmetry forbids the line. Brackets give the direction of the field that is absorbed. Only the main shares of the kinetic energy are given.", "The values leave out spin–orbit coupling.", "The remaining notes are on the crystal's structure and ground state.", "The gap in r²SCAN is typically 20 to 30% too narrow, by our tests.", "With spin–orbit coupling a gap in r²SCAN is usually too narrow, so it needn't be nearer the real one than the gap without."], "structure": {"cell": {"a": 6.37, "b": 12.135, "c": 5.972, "beta": 95.63}, "sites": [["Pb", "4e", 0.1719, 0.1444, 0.3228], ["Cd", "4e", 0.4676, 0.6514, 0.6263], ["O", "4e", 0.3518, 0.2456, 0.5933], ["Cl", "4e", 0.0892, 0.6565, 0.7091], ["Cl", "4e", 0.3792, 0.5389, 0.2353]], "relaxed_in": "r²SCAN", "starting_structure": "a calculated one from the Open Quantum Materials Database"}, "values": {"infrared_active_lines": 27, "strongest_line_cm-1": 355, "its_intensity_km_per_mol": 600, "total_intensity_km_per_mol": 1795, "highest_polar_longitudinal_frequency_cm-1": 505, "lines": [{"frequency_cm-1": 25, "symmetry": "Ag", "relative_intensity": null, "raman_active": true, "kinetic_energy": "Pb 68%, Cd 23%"}, {"frequency_cm-1": 27, "symmetry": "Ag", "relative_intensity": null, "raman_active": true, "kinetic_energy": "Pb 59%, Cd 29%"}, {"frequency_cm-1": 33, "symmetry": "Au (∥ b)", "relative_intensity": 0, "raman_active": false, "kinetic_energy": "Pb 51%, Cd 34%"}, {"frequency_cm-1": 38, "symmetry": "Bg", "relative_intensity": null, "raman_active": true, "kinetic_energy": "Pb 76%"}, {"frequency_cm-1": 59, "symmetry": "Bg", "relative_intensity": null, "raman_active": true, "kinetic_energy": "Pb 63%, Cd 23%"}, {"frequency_cm-1": 62, "symmetry": "Bu (⊥ b)", "relative_intensity": 13, "raman_active": false, "kinetic_energy": "Cl 61%, Pb 32%"}, {"frequency_cm-1": 64, "symmetry": "Au (∥ b)", "relative_intensity": 1, "raman_active": false, "kinetic_energy": "Pb 54%, Cd 32%"}, {"frequency_cm-1": 65, "symmetry": "Bu (⊥ b)", "relative_intensity": 0, "raman_active": false, "kinetic_energy": "Cd 63%, Cl 21%, Pb 16%"}, {"frequency_cm-1": 68, "symmetry": "Au (∥ b)", "relative_intensity": 1, "raman_active": false, "kinetic_energy": "Pb 39%, Cl 33%, Cd 27%"}, {"frequency_cm-1": 69, "symmetry": "Bg", "relative_intensity": null, "raman_active": true, "kinetic_energy": "Pb 50%, Cd 43%"}, {"frequency_cm-1": 69, "symmetry": "Ag", "relative_intensity": null, "raman_active": true, "kinetic_energy": "Pb 55%, Cl 30%"}, {"frequency_cm-1": 73, "symmetry": "Ag", "relative_intensity": null, "raman_active": true, "kinetic_energy": "Cd 41%, Cl 34%, Pb 24%"}, {"frequency_cm-1": 75, "symmetry": "Bu (⊥ b)", "relative_intensity": 4, "raman_active": false, "kinetic_energy": "Pb 68%, Cd 20%"}, {"frequency_cm-1": 77, "symmetry": "Ag", "relative_intensity": null, "raman_active": true, "kinetic_energy": "Cl 45%, Cd 30%, Pb 23%"}, {"frequency_cm-1": 78, "symmetry": "Bg", "relative_intensity": null, "raman_active": true, "kinetic_energy": "Cd 40%, Pb 40%, Cl 20%"}, {"frequency_cm-1": 82, "symmetry": "Bu (⊥ b)", "relative_intensity": 5, "raman_active": false, "kinetic_energy": "Cl 54%, Cd 30%, Pb 15%"}, {"frequency_cm-1": 84, "symmetry": "Au (∥ b)", "relative_intensity": 0, "raman_active": false, "kinetic_energy": "Cl 70%, Pb 27%"}, {"frequency_cm-1": 88, "symmetry": "Ag", "relative_intensity": null, "raman_active": true, "kinetic_energy": "Cd 48%, Cl 39%"}, {"frequency_cm-1": 95, "symmetry": "Bu (⊥ b)", "relative_intensity": 8, "raman_active": false, "kinetic_energy": "Cl 77%"}, {"frequency_cm-1": 98, "symmetry": "Bg", "relative_intensity": null, "raman_active": true, "kinetic_energy": "Cl 86%"}, {"frequency_cm-1": 103, "symmetry": "Au (∥ b)", "relative_intensity": 7, "raman_active": false, "kinetic_energy": "Cl 59%, Pb 32%"}, {"frequency_cm-1": 103, "symmetry": "Ag", "relative_intensity": null, "raman_active": true, "kinetic_energy": "Cl 69%, Cd 21%"}, {"frequency_cm-1": 111, "symmetry": "Au (∥ b)", "relative_intensity": 1, "raman_active": false, "kinetic_energy": "Cl 53%, Cd 34%"}, {"frequency_cm-1": 113, "symmetry": "Bg", "relative_intensity": null, "raman_active": true, "kinetic_energy": "Cl 43%, Pb 28%, Cd 27%"}, {"frequency_cm-1": 118, "symmetry": "Bg", "relative_intensity": null, "raman_active": true, "kinetic_energy": "Cl 67%, Cd 28%"}, {"frequency_cm-1": 124, "symmetry": "Au (∥ b)", "relative_intensity": 0, "raman_active": false, "kinetic_energy": "Cl 64%, Cd 24%"}, {"frequency_cm-1": 129, "symmetry": "Ag", "relative_intensity": null, "raman_active": true, "kinetic_energy": "Cl 88%"}, {"frequency_cm-1": 130, "symmetry": "Bg", "relative_intensity": null, "raman_active": true, "kinetic_energy": "Cd 43%, Cl 40%, Pb 16%"}, {"frequency_cm-1": 132, "symmetry": "Au (∥ b)", "relative_intensity": 7, "raman_active": false, "kinetic_energy": "Cl 68%, Cd 24%"}, {"frequency_cm-1": 134, "symmetry": "Bu (⊥ b)", "relative_intensity": 5, "raman_active": false, "kinetic_energy": "Cl 77%"}, {"frequency_cm-1": 140, "symmetry": "Bg", "relative_intensity": null, "raman_active": true, "kinetic_energy": "Cl 46%, Cd 38%"}, {"frequency_cm-1": 143, "symmetry": "Bu (⊥ b)", "relative_intensity": 4, "raman_active": false, "kinetic_energy": "Cl 57%, Pb 22%, Cd 19%"}, {"frequency_cm-1": 155, "symmetry": "Au (∥ b)", "relative_intensity": 3, "raman_active": false, "kinetic_energy": "Cd 51%, Cl 36%"}, {"frequency_cm-1": 158, "symmetry": "Bu (⊥ b)", "relative_intensity": 1, "raman_active": false, "kinetic_energy": "Cl 50%, Cd 33%, Pb 15%"}, {"frequency_cm-1": 159, "symmetry": "Ag", "relative_intensity": null, "raman_active": true, "kinetic_energy": "Cl 59%, Cd 22%, Pb 17%"}, {"frequency_cm-1": 161, "symmetry": "Ag", "relative_intensity": null, "raman_active": true, "kinetic_energy": "Cl 53%, Cd 28%, Pb 16%"}, {"frequency_cm-1": 170, "symmetry": "Bg", "relative_intensity": null, "raman_active": true, "kinetic_energy": "Cl 88%"}, {"frequency_cm-1": 183, "symmetry": "Au (∥ b)", "relative_intensity": 19, "raman_active": false, "kinetic_energy": "Cl 79%, Cd 18%"}, {"frequency_cm-1": 208, "symmetry": "Ag", "relative_intensity": null, "raman_active": true, "kinetic_energy": "Cl 89%"}, {"frequency_cm-1": 209, "symmetry": "Bg", "relative_intensity": null, "raman_active": true, "kinetic_energy": "Cl 88%"}, {"frequency_cm-1": 218, "symmetry": "Bu (⊥ b)", "relative_intensity": 7, "raman_active": false, "kinetic_energy": "Cl 80%, Cd 18%"}, {"frequency_cm-1": 229, "symmetry": "Ag", "relative_intensity": null, "raman_active": true, "kinetic_energy": "Cl 72%, Cd 25%"}, {"frequency_cm-1": 230, "symmetry": "Bu (⊥ b)", "relative_intensity": 24, "raman_active": false, "kinetic_energy": "Cl 69%, Cd 26%"}, {"frequency_cm-1": 234, "symmetry": "Au (∥ b)", "relative_intensity": 0, "raman_active": false, "kinetic_energy": "Cl 87%"}, {"frequency_cm-1": 235, "symmetry": "Bg", "relative_intensity": null, "raman_active": true, "kinetic_energy": "Cl 88%"}, {"frequency_cm-1": 328, "symmetry": "Au (∥ b)", "relative_intensity": 3, "raman_active": false, "kinetic_energy": "O 96%", "motion": "stretches Pb–O and Cd–O"}, {"frequency_cm-1": 332, "symmetry": "Bg", "relative_intensity": null, "raman_active": true, "kinetic_energy": "O 92%"}, {"frequency_cm-1": 341, "symmetry": "Bu (⊥ b)", "relative_intensity": 5, "raman_active": false, "kinetic_energy": "O 92%", "motion": "stretches Cd–O and Pb–O"}, {"frequency_cm-1": 343, "symmetry": "Ag", "relative_intensity": null, "raman_active": true, "kinetic_energy": "O 91%", "motion": "stretches Pb–O and Cd–O"}, {"frequency_cm-1": 355, "symmetry": "Bu (⊥ b)", "relative_intensity": 100, "raman_active": false, "kinetic_energy": "O 95%", "motion": "stretches Cd–O and Pb–O"}, {"frequency_cm-1": 356, "symmetry": "Ag", "relative_intensity": null, "raman_active": true, "kinetic_energy": "O 94%", "motion": "stretches Cd–O and Pb–O"}, {"frequency_cm-1": 408, "symmetry": "Bu (⊥ b)", "relative_intensity": 39, "raman_active": false, "kinetic_energy": "O 93%", "motion": "stretches Pb–O and Cd–O"}, {"frequency_cm-1": 408, "symmetry": "Ag", "relative_intensity": null, "raman_active": true, "kinetic_energy": "O 93%", "motion": "stretches Pb–O and Cd–O"}, {"frequency_cm-1": 422, "symmetry": "Au (∥ b)", "relative_intensity": 40, "raman_active": false, "kinetic_energy": "O 92%", "motion": "stretches Pb–O and Cd–O"}, {"frequency_cm-1": 456, "symmetry": "Bg", "relative_intensity": null, "raman_active": true, "kinetic_energy": "O 92%", "motion": "stretches Pb–O and Cd–O"}, {"frequency_cm-1": 500, "symmetry": "Bg", "relative_intensity": null, "raman_active": true, "kinetic_energy": "O 97%", "motion": "stretches Cd–O and Pb–O"}, {"frequency_cm-1": 504, "symmetry": "Au (∥ b)", "relative_intensity": 1, "raman_active": false, "kinetic_energy": "O 98%", "motion": "stretches Cd–O and Pb–O"}]}, "ground_state": {"method": "r²SCAN", "program": "dft", "energy_above_hull_meV_per_atom": 1, "magnetic_order": "none"}, "notes_on_the_results": {"notes": ["The Born charges, as means over directions and each element's atoms, are 2.93 for Pb, 2.39 for Cd, −2.37 for O and −1.48 for Cl. A line's dipole needn't follow from the mean Born charges, since their principal values run from −3.42 to −1.73 for O and from −2.26 to −0.97 for Cl."]}, "run_times": {"this_property": ["r²SCAN DFPT Γ-point phonons, permittivity and Born charges with their ground state (20 atoms, 24 k-points, further k-points of its own for the field's response): 65 s on 16 vCPUs (AMD EPYC)."]}}